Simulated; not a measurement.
{"formula": "CsKCeF6", "space_group": "P-31c", "property": "lattice thermal conductivity", "of": {"temperature_K": 300}, "method": {"name": "the phonons' Boltzmann equation by relaxation times, with three-phonon and isotope scattering, and wave-like tunnelling between branches, on forces from r²SCAN", "program": "The DFT code and phono3py 4.13, with our own scripts for the force constants", "known_error": "In our tests near 300 K, some in PBEsol, crystals that were too anharmonic for this method or had imaginary modes came out at 0.3 to 4 times the measured value."}, "notes": ["The crystal is taken as perfectly ordered, and any mixing of its elements on one kind of site, as in a solid solution, would usually lower the conductivity, and greatly if their masses differ widely.", "The remaining notes are on the crystal's structure and ground state.", "The gap of a halide in r²SCAN is typically 25 to 35% too narrow, by our tests."], "caution": "Some of these results are doubtful; see the notes after them.", "values": {"conductivity_W_per_m_K": null}, "structure": {"cell": {"a": 6.671, "c": 11.44}, "sites": [["Cs", "2b", 0, 0, 0], ["K", "2c", "1/3", "2/3", 0.25], ["Ce", "2d", "2/3", "1/3", 0.25], ["F", "12i", 0.053, 0.4011, 0.6475]], "relaxed_in": "r²SCAN", "starting_structure": "a calculated one from the Alexandria database"}, "ground_state": {"method": "r²SCAN", "program": "dft", "energy_above_hull_meV_per_atom": 56, "magnetic_order": "none"}, "notes_on_the_results": {"notes": ["The conductivity isn't settled, since the fitted force constants give imaginary phonons, among them one of 8i cm⁻¹ at M (in the Brillouin zone of P-31c), with 45% of its kinetic energy on Cs, 23% on F, 22% on K and 10% on Ce, which may be the fit's error or a real instability.", "With the imaginary modes simply left out, phono3py gives 0.46 W/(m K) at 300 K, as a mean over directions, with principal values from 0.40 to 0.49. That is by relaxation times and tunnelling, and without four-phonon scattering. It may be far off, and counts as no value. In our test in DFT, five real crystals with modes of up to 110i cm⁻¹ came out at 0.3 to 1.9 times their measured conductivities.", "Its harmonic spectrum, by frozen waves, leaves it unsettled whether any mode is imaginary. The lowest came out at 6i cm⁻¹ at M."]}, "run_times": {"this_property": ["Drawing of randomly displaced supercells: 2 s on 4 vCPUs (AMD EPYC).", "r²SCAN single point, 78 runs: from 8 s (72 atoms, 2 k-points) to 48 s (90 atoms, 6 k-points) on 16 vCPUs, summing to 24 min.", "r²SCAN single point, 4 runs: from 28 s (72 atoms, 1 k-point) to 28 s (54 atoms, 2 k-points) on 4 vCPUs (Intel Xeon), summing to 1.9 min.", "r²SCAN DFPT permittivity and Born charges with their ground state (18 atoms, 32 k-points): 91 s on 16 vCPUs (Intel Xeon).", "phono3py, harmonic phonons, after a fit of force constants to given forces (18 atoms, 405 q-points): 57 s on 16 vCPUs (Intel Xeon).", "phono3py, phonon Boltzmann transport by relaxation times with three-phonon scattering, after a fit of force constants to given forces (18 atoms, 405 q-points): 2.2 min on 16 vCPUs (Intel Xeon).", "Together these used 7.8 vCPU-hours."]}}